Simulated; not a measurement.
{"formula": "Cs2NpO4(O2)", "space_group": "Immm", "property": "magnetic ground state among collinear orders", "method": {"name": "r²SCAN", "program": "dft", "known_error": "On insulators without a U in our tests, it told rightly whether a magnet has a net moment or is an antiferromagnet in 124 of 135, missed measured ordered moments by 0.4 μB on average, and gave an order to 9 of 22 that really have none."}, "notes": ["The moments are spins alone, and a site's is that within a sphere whose radius is about 0.4 of its atom's shortest bond.", "A label such as O1 counts that element's sites, in the structure's order.", "The values with spin–orbit coupling rest on a further run, with no atom moved and the spins started along c. All the others leave it out.", "Where the moments lie on non-metals, the gap in r²SCAN can be far narrower than a hybrid functional's.", "With spin–orbit coupling a gap in r²SCAN is usually too narrow, so it needn't be nearer the real one than the gap without."], "caution": "Some of these results are doubtful; see the notes after them.", "values": {"magnetic_order": "antiferromagnetic", "kind_of_order_is_decided_in_this_method": true, "net_moment_μB_per_formula_unit": 0.0, "site_moments_μB": {"O1": [0.33, -0.33]}, "with_spin_orbit": {"sizes_of_spin_moments_μB": {"O": {"from": 0.0, "to": 0.33}}}, "without_it_on_the_same_k_points": {"sizes_of_spin_moments_μB": {"O": {"from": 0.0, "to": 0.33}}}, "list_of_orders": [{"order": "the ground state's order (spins opposed in all of the O1–O1 pairs at 4.99 Å, all at 5.01 Å and half at 6.87 Å)", "energy_meV_per_magnetic_atom": -0.8}, {"order": "spins opposed in none of the O1–O1 pairs at 4.99 Å, all at 5.01 Å and half at 6.87 Å", "energy_meV_per_magnetic_atom": -0.7}, {"order": "spins opposed in all of the O1–O1 pairs at 4.99 Å, none at 5.01 Å and half at 6.87 Å", "energy_meV_per_magnetic_atom": -0.1}, {"order": "spins opposed in none of the O1–O1 pairs at 4.99 Å, none at 5.01 Å and all at 6.87 Å", "energy_meV_per_magnetic_atom": 0.0}, {"order": "parallel spins", "energy_meV_per_magnetic_atom": 0}]}, "structure": {"cell": {"a": 5.011, "b": 6.319, "c": 12.263}, "sites": [["Cs", "4i", 0, 0, 0.3353], ["Np", "2a", 0, 0, 0], ["O", "4h", 0, 0.3949, 0.5], ["O", "8l", 0, 0.2035, 0.1116]], "relaxed_in": "r²SCAN", "starting_structure": "a calculated one from the Alexandria database"}, "ground_state": {"method": "r²SCAN", "program": "dft", "energy_above_hull_meV_per_atom": 72}, "notes_on_the_results": {"notes": ["By their coarse meshes of k-points, the list's energies can be several meV off.", "The lowest orders that were compared lie within 1 meV per magnetic atom of each other, so in this method the crystal would order only below about 10 K, if at all, unless other pairs of spins couple more strongly.", "Spins are parallel out to 1.33 Å, and opposed in all of the O1–O1 pairs at 4.99 Å and in all at 5.01 Å.", "This is the lowest state found from six collinear starts. The list's distances and energies, per magnetic atom, are from rougher runs with fewer k-points, on the structure relaxed from parallel spins. With the full k-points, and relaxed only where that promised a gain, this state lies 0.8 meV per magnetic atom below parallel spins. Relaxing this order promised next to no gain, so its structure is the one to which the parallel start relaxed. The list leaves out the state without moments, which lies at +274. The atoms that count as magnetic here are 1/3 of the O."]}}